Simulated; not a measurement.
{"formula": "CaYAu2", "space_group": "P4/mmm", "property": "electric field gradients and quadrupole couplings", "method": {"name": "r²SCAN", "program": "dft", "known_error": "These runs use's own PAW data, which differ from the ground state's."}, "notes": ["The gradients are for atoms at rest. Vzz is the tensor's principal value of largest size. A coupling is the size of eQVzz/h, for the isotope's tabulated quadrupole moment Q (Stone, IAEA, INDC(NDS)-0833, 2021).", "Spin–orbit coupling is left out, which can move the gradients at and beside Au. In our tests it moved some heavy elements' by next to nothing, and Bi's in Bi₂Se₃ by over half."], "caution": "Some of these results are doubtful; see the notes after them.", "structure": {"cell": {"a": 5.103, "c": 3.539}, "sites": [["Ca", "1a", 0, 0, 0], ["Y", "1c", 0.5, 0.5, 0], ["Au", "2e", 0, 0.5, 0.5]], "relaxed_in": "r²SCAN", "starting_structure": "a calculated one from the Alexandria database"}, "values": {"sites": {"Ca": {"Vzz_1e21_V_per_m2": 0.86, "asymmetry": 0.0, "isotope": "43Ca", "quadrupole_coupling_size_MHz": 0.849, "highest_NQR_line_MHz": 0.182}, "Y": {"Vzz_1e21_V_per_m2": -1.55, "asymmetry": 0.0}, "Au": {"Vzz_1e21_V_per_m2": -9.2, "asymmetry": 0.64, "Vzz_axis": "at right angles to c", "isotope": "197Au", "quadrupole_coupling_size_MHz": 122, "highest_NQR_line_MHz": 64.9}}}, "ground_state": {"method": "r²SCAN", "program": "dft", "energy_above_hull_meV_per_atom": 37, "magnetic_order": "none"}, "notes_on_the_results": {"notes": ["By Löwdin's projections in the DFT code, Au's d orbitals hold 9.65 electrons, and dxy + dx²−y² − (dxz + dyz)/2 − dz² is +0.03, with z along the axis of Vzz. These counts move charge from anions to cations, so they compare only between sites with like neighbours, and to about 0.03 electron. A positive imbalance makes Vzz more positive, but uneven p orbitals, which aren't counted, often outweigh it.", "The gradient at Au is less sure than the known error says. Those of linear gold(I) were 11 to 38% too small, and those of square-planar gold(III) up to 1.9 mm/s off, most of all where the measured one is near zero.", "At Ca and Y, a coarser mesh of k-points may change the gradient by up to a quarter, or by 0.04 × 10²¹ V/m² where it is small.", "The remaining notes are on the crystal's structure and ground state.", "Another structure of this formula, one from Alexandria in space group P4/mmm too but with its atoms arranged differently, lies 6 meV per atom below the crystal."]}, "run_times": {"this_property": ["r²SCAN single point with electric field gradients (4 atoms, 10,752 k-points): 70 s on 4 vCPUs (Intel Xeon).", "r²SCAN single point with electric field gradients on a coarser k-mesh as a check (4 atoms, 4,096 k-points): 23 s on 4 vCPUs (Intel Xeon).", "r²SCAN single point (4 atoms, 2,106 k-points): 21 s on 4 vCPUs (Intel Xeon).", "Together these used 7.6 vCPU-minutes."]}}